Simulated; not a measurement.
{"formula": "Rb4KHg3F12", "space_group": "Im-3m", "property": "relaxed structure and formation energy", "method": {"name": "r²SCAN", "program": "dft", "known_error": "On oxides and halides in our tests, it missed measured formation enthalpies by 0.07 eV per atom and volumes by 1% on average. Its competing phases and elements may have used any of our builds. Put on one zero, their energies agreed within 0.13 meV per atom in nine of ten, but about one magnetic run in fifty ended in another state."}, "notes": ["A learned potential took the relaxation's first steps, and DFT finished it. No distortion of lower symmetry was looked for, except any that an order of spins or orbitals brings, so the crystal may be unstable against one.", "The values with spin–orbit coupling rest on a further run, with no atom moved and the spins started along c. All the others leave it out.", "The hull is built from a list of measured and predicted phases of these elements, in the same method. Most of those were relaxed by a learned potential and then loosely by DFT, which in a few left the potential's cell as it was.", "The states at the Fermi level are averaged over about 0.1 eV.", "A label such as F1 counts that element's sites, in the structure's order.", "The formation energy is relative to bcc Rb, bcc K, solid Hg and F₂ molecules.", "Our list of phases has no other structure of this formula, so none was compared.", "Without a U, r²SCAN can turn an insulating oxide or halide with moments into a metal.", "r²SCAN can give a metal moments that are too large, or that the real one lacks, and can choose the wrong order."], "caution": "Some of these results are doubtful; see the notes after them.", "values": {"formation_energy_eV_per_atom": -2.253, "energy_above_hull_meV_per_atom": 1, "cohesive_energy_eV_per_atom": 3.04, "band_gap_eV": 0.0, "states_at_fermi_level_per_eV_per_atom": 0.29, "unenhanced_sommerfeld_coefficient_mJ_per_K2_per_mol_of_atoms": 0.69, "density_g_per_cm3": 5.23, "volume_Å3_per_atom": 19.22, "magnetic_order": "ferromagnetic", "kind_of_order_is_decided_in_this_method": false, "net_moment_μB_per_formula_unit": 1.0, "formation_energy_with_spin_orbit_eV_per_atom": -2.251, "band_gap_with_spin_orbit_eV": 0.0, "states_at_fermi_level_with_spin_orbit_per_eV_per_atom": 0.3, "dimensions_of_bonding": 3, "is_polar": false, "nearest_neighbours_Å": {"Hg–F": 2.12, "K–F": 2.46, "Rb–F": 3.24}, "neighbours": {"Rb": "12 F at 3.24 Å [RbF₁₂ cuboctahedron]", "K": "6 F at 2.46 Å [KF₆ octahedron]", "Hg": "6 F (2 at 2.12 and 4 at 2.29 Å) [HgF₆ octahedron]", "F1": "2 Hg at 2.29 Å (180° apart) and 4 Rb at 3.24 Å", "F2": "1 Hg at 2.12 Å, 1 K at 2.46 Å and 4 Rb at 3.24 Å"}, "shortest_distances_of_other_pairs_Å": {"Rb–K": 3.97, "Rb–Hg": 3.97}, "lowest_mixture_of_other_formulas": [{"formula": "RbHgF3", "space_group": "Pnma", "share_of_atoms": 0.5, "formation_energy_eV_per_atom": -2.174, "structure_is_by_analogy": true}, {"formula": "Rb2KHgF6", "space_group": "P2_1/c", "share_of_atoms": 0.5, "formation_energy_eV_per_atom": -2.335, "structure_is_from": "Alexandria"}], "energy_above_that_mixture_meV_per_atom": 1}, "structure": {"cell": {"a": 9.161}, "sites": [["Rb", "8c", 0.25, 0.25, 0.25], ["K", "2a", 0, 0, 0], ["Hg", "6b", 0, 0.5, 0.5], ["F", "12d", 0.25, 0, 0.5], ["F", "12e", 0.2686, 0, 0]], "relaxed_in": "r²SCAN", "before_relaxation": {"source": "a calculated one from the Alexandria database", "space_group": "Im-3m", "cell": {"a": 9.334}, "sites": [["Rb", "8c", 0.25, 0.25, 0.25], ["K", "2a", 0, 0, 0], ["Hg", "6b", 0, 0.5, 0.5], ["F", "12d", 0.25, 0, 0.5], ["F", "12e", 0.2684, 0, 0]]}}, "notes_on_the_results": {"notes": ["A rougher run with slight opposed spins ended close enough in energy to parallel spins that those may not be the lowest, so the kind of order isn't decided.", "Through its 6 F, Hg shares corners with 4 Hg (Hg–F–Hg 180°). That count leaves out Rb and K.", "The RbHgF₃ in the mixture lies 11 meV per atom below a measured form, which is in space group Pm-3m (COD 1527534).", "The relaxed crystal is itself among the listed phases, one from Alexandria.", "Its Fermi level lies about 0.2 eV below a gap of about 2.6 eV, with 1 hole between them for every 20 atoms. A functional without exact exchange, or a high symmetry, can spread out a carrier that the real crystal traps."]}, "run_times": {"relaxation_and_ground_state": ["The learned potential PET-MAD, first guess at the structure, which DFT may not use (20 atoms): 12 s on 4 vCPUs (AMD EPYC).", "r²SCAN single point, 6 runs (20 atoms): from 9 s (4×4×4 k-mesh, light settings) to 32 s (4×4×4 k-mesh, spin-polarised, light settings) on 4 vCPUs (Intel Xeon), summing to 1.9 min.", "r²SCAN single point, 3 runs (spin-polarised): from 14 s to 32 s (both of those: 40 atoms, 32 k-points, light settings) on 16 vCPUs (Intel Xeon), summing to 62 s.", "r²SCAN relaxation (20 atoms, 5×5×5 k-mesh, spin-polarised, 4 steps): 20 s on 16 vCPUs (Intel Xeon).", "r²SCAN single point with band energies, 3 runs (20 atoms, 7×7×7 k-mesh, spin-polarised): from 15 s (bands at 13 k-points) to 26 s (bands at 39 k-points) on 16 vCPUs (Intel Xeon), summing to 60 s.", "r²SCAN single point with density of states (20 atoms, 4×4×4 k-mesh, 8×8×8 k-mesh for the density of states, spin-polarised): 15 s on 16 vCPUs (Intel Xeon).", "r²SCAN+SOC single point with density of states (20 atoms, 4×4×4 k-mesh, 8×8×8 k-mesh for the density of states): 51 s on 16 vCPUs (Intel Xeon).", "Together these used 64 vCPU-minutes."]}}